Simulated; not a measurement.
{"step": "SiHOC(CH3)(CHC(CH3)(O))* → acac* + SiH*", "abbreviations": {"acac": "acetylacetonate, C5H7O2"}, "face": "Mo(321)", "about": "Part of a network of reactions for the thermal atomic layer deposition of Mo on itself. The slab was cut from the crystal at rev-vdW-DF2's lattice (a = 3.149 Å), and is 8.2 Å thick, with its lowest 45% of atoms held. It has narrow (110) terraces, between close-packed steps. In rev-vdW-DF2's tests of this slab with Cl, CO and an adatom, a finer k-mesh than the energies' moved an energy of adsorption by up to 0.02 eV (0.9%), a wider cell (where the site was the same) by 0.010 eV (0.5%), and more held layers by 0.007 eV (0.4%), where the percentages are of those energies' mean size.", "method": "Plane-wave PAW DFT in our DFT code. rev-vdW-DF2 made the structures and vibrations, from starts that learned potentials proposed, and r²SCAN+rVV10, optB88-vdW and RPBE are single points on those structures. optB88-vdW is close kin to rev-vdW-DF2, so their agreement shows little, and RPBE has no dispersion, so it binds large fragments too weakly. A star marks what is adsorbed. Each fragment is alone in its cell on a clean face, where a film that grows is crowded and rough. Energies are electronic, with no zero-point energy unless they say so. The slab is Mo66, with its lowest 30 atoms held, in a cell of 1.11 nm² by 25 Å, with a dipole correction. Its k-mesh is 2×2 shifted for structures and 3×3 for energies, which are extrapolated from a Gaussian smearing of 0.2 eV. Each energy had a search for lower electronic states. rev-vdW-DF2's also tested for a magnet, and the other methods have spin only where it found one. Wavenumbers are with the slab held still, so by the reduced mass the stretch of a bond to one of its atoms is too low, by up to about half where that atom is much the lighter. Reactants and products are each at their lowest found, and apart, from runs that aren't among those timed here. Atoms count as bonded within 1.22 times the sum of their covalent radii plus 0.1 Å, and hollows of different stacking aren't told apart.", "search": "The learned potential PET-MAD began 18 scans and 40 guesses with the bonds half made, and refined the lowest, which it also tried at 24 other places. Another learned potential climbed from 32 copies of the lowest tops. DFT tried 2 of the lowest paths, and a lower one may exist. Moves between sites and conformers are taken to be faster than the step. One calculator jumped between all these structures, which is the likely cause of any warning on its trajectory's energy.", "known_errors": ["Against 15 barriers of small molecules on Ru, Rh, Ir and NiAl, derived from measurements (three are those of functionals that match molecular beams, one of them RPBE), the mean absolute error was 0.41 eV (46% of the mean size) in rev-vdW-DF2, 0.50 (55%) in r²SCAN+rVV10, 0.35 (39%) in optB88-vdW and 0.16 (18%) in RPBE. On average rev-vdW-DF2 put the 7 from the gas 0.56 eV (77%) too low, the 5 splittings on the surface 0.29 eV (31%) too low and the 3 recombinations 0.28 eV (22%) too high. In rev-vdW-DF2, 29 differences between them of over 0.2 eV (0.87 on average) were 58% off, and 86% had the right sign. So rev-vdW-DF2 missed our pass mark (0.2 eV and 25%, with differences under 50% off and 85% right in sign). RPBE met it. Trends between faces are barely tested. No measured case had a halogen, a precursor or a large ligand, or was on Mo or a silicide.", "A random 162 steps were searched again on PET-MAD alone, about three times as hard and from another seed. In rev-vdW-DF2 its top was over 0.1 eV lower (about 14% of a typical barrier) in 24, and that much higher in 11. Only 10 of the lower ones were converged saddles that lead to the products, and those were at most 0.5 eV lower.", "As a test of the program alone, VASP made r²SCAN+rVV10 single points on the same structures for 1099 steps of smaller fragments without spin. Its barriers differed from our DFT code's by a mean 0.004 eV (0.6% of their mean size), and by at most 0.03."], "outcome": "On the lowest proposed path DFT found no saddle, and its start relaxed straight to the products. The top is no stationary point: DFT relaxed it with its reacting coordinates held where PET-MAD's path was highest, and with springs on any other bond within the adsorbate that was about to part.", "top_above_the_reactants_eV": {"rev-vdW-DF2": -0.04, "r²SCAN+rVV10": 0.1, "optB88-vdW": -0.12, "RPBE": -0.02, "range": "0.22 eV, of values near zero (0.22 eV without RPBE)"}, "reaction_energy_eV": {"rev-vdW-DF2": -0.65, "r²SCAN+rVV10": -0.6, "optB88-vdW": -0.65, "RPBE": -0.47, "range": "0.18 eV, 30% of their mean size (0.05 eV without RPBE)", "signs": "agree"}, "rates": {"about": "By transition-state theory, at kT/h over the highest in free energy of the top and the two sides, with no tunnelling, diffusion or count of equivalent paths. Where two fragments meet, a constant is per site, and is to be multiplied by both coverages. The adsorbate's atoms vibrate harmonically on a rigid slab, with imaginary modes and those under 50 cm⁻¹ raised to that, which understates the entropy of what is loosely bound.", "°C": [200, 300, 400], "forward": {"rev-vdW-DF2_zero_point_change_to_the_top_eV": 0.02, "rev-vdW-DF2_prefactor_over_the_top_at_300_°C_per_s": "4.0e+12", "log10_rate_constant_per_s": {"rev-vdW-DF2": [12.7, 12.7, 12.7], "r²SCAN+rVV10": [11.2, 11.5, 11.7], "optB88-vdW": [13.0, 13.1, 13.1], "RPBE": [12.5, 12.5, 12.6], "range": [1.8, 1.6, 1.4], "range_without_RPBE": [1.8, 1.6, 1.4]}}, "backward": {"rev-vdW-DF2_zero_point_change_to_the_top_eV": 0.05, "rev-vdW-DF2_prefactor_over_the_top_at_300_°C_per_s": "6.7e+12", "log10_rate_constant_per_s": {"rev-vdW-DF2": [5.7, 6.9, 7.8], "r²SCAN+rVV10": [4.7, 6.2, 7.1], "optB88-vdW": [6.0, 7.3, 8.3], "RPBE": [7.4, 8.4, 9.1], "range": [2.7, 2.2, 2.0], "range_without_RPBE": [1.3, 1.1, 1.2]}}}, "in_rev-vdW-DF2": {"apart": {"SiHOC(CH3)(CHC(CH3)(O))*": "C to 1 Mo (×3); O to 2 Mo; C to 2 Mo; H to 1 Mo (×2); Si to 6 Mo", "acac*": "C to 1 Mo; O to 2 Mo (×2); C to 2 Mo (×2)", "SiH*": "Si to 5 Mo; H to 1 Mo"}, "along_the_path": {"top": {"eV_against_the_top_on_the_structures_mesh": 0.0, "parting_O14–Si15_Å": 2.22, "bonded": "C to 1 Mo (×2); O to 2 Mo; C to 2 Mo; O to 1 Mo; Si to 6 Mo"}, "after": {"eV_against_the_top_on_the_structures_mesh": -0.37, "parting_O14–Si15_Å": 3.14, "bonded": "C to 1 Mo (×2); O to 2 Mo; C to 2 Mo; O to 1 Mo; Si to 6 Mo"}}, "at_the_top": {"bonds_to_the_slab_Å": {"C5–Mo(s)": [2.3], "O6–Mo(s)": [2.11, 2.23], "C7–Mo(s)": [2.35], "C9–Mo(s)": [2.4, 2.55], "O14–Mo(s)": [2.07], "Si15–Mo(s)": [2.53, 2.56, 2.73, 3.0, 3.0, 3.15]}, "own_bonds_Å": {"C1–C5": 1.49, "C5–O6": 1.37, "C5–C7": 1.41, "C7–C9": 1.44, "C9–C10": 1.51, "C9–O14": 1.4, "O14–Si15": 2.22, "Si15–H16": 1.51}, "bader_charge_e": -1.46, "bader_charges_e": {"C1": 0.03, "C5": 0.41, "O6": -1.11, "C7": -0.12, "C9": 0.31, "C10": 0.02, "O14": -1.11, "Si15": 0.54}, "work_function_eV": {"clean": 4.45, "with_it": 4.13}, "d_band_centre_of_the_bonded_atoms_when_clean_eV": -0.18, "largest_move_of_a_slab_atom_Å": 0.2, "wavenumbers_cm-1": "81i 72 120 149 160 166 187 206 213 233 280 310 328 335 358 394 412 473 495 547 573 709 788 837 863 946 979 992 1004 1078 1177 1237 1278 1336 1353 1405 1410 1416 1421 1471 2039 2901 2910 2947 2959 3021 3047 3060", "structure_Å": "C1 0.00 0.00 2.82; H2 0.52 -0.19 3.78; H3 -1.08 -0.01 3.01; H4 0.25 -0.82 2.14; C5 0.42 1.32 2.27; O6 1.68 1.45 1.74; C7 -0.31 2.51 2.44; H8 -1.35 2.43 2.77; C9 0.17 3.81 2.03; C10 1.52 4.35 2.42; H11 2.29 3.57 2.42; H12 1.44 4.76 3.45; H13 1.83 5.17 1.76; O14 -0.83 4.79 1.98; Si15 -0.60 6.64 0.79; H16 -1.06 7.22 2.10; Mo(s) 0.32 2.29 0.18; Mo(s) 2.40 0.37 0.08; Mo(s) -1.50 4.15 0.14; Mo(s) 0.43 4.90 -1.42; Mo(s) -1.60 6.81 -1.53; Mo(s) -0.59 9.24 -0.72; Mo(s) 1.37 7.34 -0.68; Mo(s) -3.59 6.05 0.00"}}, "notes": ["Another path has a saddle in rev-vdW-DF2, at +0.74 eV from this top.", "In rev-vdW-DF2, optB88-vdW the top lies below the reactants or the products, so the barrier is only the rise to the higher of those."], "run_times": ["a search for a fragment's poses with the learned potential PET-MAD (82 atoms): 703 s on 16 vCPUs (AMD EPYC).", "a search for a step's saddles with the learned potential PET-MAD (82 atoms): 1,436 s on 16 vCPUs (AMD EPYC).", "rev-vdW-DF2 search for a saddle and its ends in our DFT code, with the learned potential PET-MAD choosing the steps (82 atoms): 1,027 s on 16 vCPUs (AMD EPYC).", "rev-vdW-DF2 relaxation of a slab in our DFT code (66 atoms): 29 s on 16 vCPUs (AMD EPYC).", "rev-vdW-DF2 single point on a slab in our DFT code, with a search for lower electronic states, 3 runs (66 to 82 atoms): 16 to 380 s each on 16 vCPUs (AMD EPYC).", "r²SCAN+rVV10 single point on a slab in our DFT code, with a search for lower electronic states, 2 runs (66 to 82 atoms): 117 to 212 s each on 16 vCPUs (AMD EPYC).", "optB88-vdW single point on a slab in our DFT code, with a search for lower electronic states, 2 runs (66 to 82 atoms): 36 to 83 s each on 16 vCPUs (AMD EPYC, Intel Xeon).", "RPBE single point on a slab in our DFT code, with a search for lower electronic states, 2 runs (66 to 82 atoms): 34 to 127 s each on 16 vCPUs (AMD EPYC, Intel Xeon).", "searches for saddles and their ends with a learned potential, and not DFT (82 atoms): 9 s on one shared H100.", "rev-vdW-DF2 force constants of an adsorbate by finite differences in our DFT code, 3 runs (82 atoms): 471 to 1,291 s each on 16 vCPUs (AMD EPYC, Intel Xeon)."]}